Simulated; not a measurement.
{"step": "CH2C* → CH2* + C*", "face": "C54-TiSi₂(111)", "about": "Part of a network of reactions for the thermal atomic layer deposition of TiSi2 on itself. The slab was cut from the crystal at rev-vdW-DF2's lattice (a = 4.805, b = 8.267, c = 8.541 Å), and is 6.9 Å thick, with its lowest 42% of atoms held and Si outermost. In rev-vdW-DF2 it had the lowest surface energy of 26 endings of 9 low-index faces that aren't polar, each in its smallest cell, at chemical potentials midway between those of the film's equilibria with its two neighbouring solids. In rev-vdW-DF2's tests of this slab with Cl, CO and an adatom, a finer k-mesh than the energies' moved an energy of adsorption by up to 0.01 eV (1.1%), a wider cell (where the site was the same) by 0.006 eV (0.5%), and more held layers by 0.04 eV (3.5%), where the percentages are of those energies' mean size. The film is taken to be this form of the crystal, though it may grow in another, or be amorphous.", "method": "Plane-wave PAW DFT in our DFT code. rev-vdW-DF2 made the structures and vibrations, from starts that learned potentials proposed, and r²SCAN+rVV10, optB88-vdW and RPBE are single points on those structures. optB88-vdW is close kin to rev-vdW-DF2, so their agreement shows little, and RPBE has no dispersion, so it binds large fragments too weakly. A star marks what is adsorbed. Each fragment is alone in its cell on a clean face, where a film that grows is crowded and rough. Energies are electronic, with no zero-point energy unless they say so. The slab is Ti24Si48, with its lowest 30 atoms held, in a cell of 1.36 nm² by 22.5 Å, with a dipole correction. Its k-mesh is 2×2 shifted for structures and 3×3 for energies, which are extrapolated from a Gaussian smearing of 0.2 eV. Each energy had a search for lower electronic states. rev-vdW-DF2's also tested for a magnet, and the other methods have spin only where it found one. Wavenumbers are with the slab held still, so by the reduced mass the stretch of a bond to one of its atoms is too low, by up to about half where that atom is much the lighter. Reactants and products are each at their lowest found, and apart, from runs that aren't among those timed here. Atoms count as bonded within 1.22 times the sum of their covalent radii plus 0.1 Å, and hollows of different stacking aren't told apart.", "search": "The learned potential PET-MAD began 18 scans and 40 guesses with the bonds half made, and refined the lowest, which it also tried at 24 other places. Another learned potential climbed from 32 copies of the lowest tops. DFT tried 2 of the lowest paths, and a lower one may exist. Moves between sites and conformers are taken to be faster than the step. One calculator jumped between all these structures, which is the likely cause of any warning on its trajectory's energy.", "known_errors": ["Against 15 barriers of small molecules on Ru, Rh, Ir and NiAl, derived from measurements (three are those of functionals that match molecular beams, one of them RPBE), the mean absolute error was 0.41 eV (46% of the mean size) in rev-vdW-DF2, 0.50 (55%) in r²SCAN+rVV10, 0.35 (39%) in optB88-vdW and 0.16 (18%) in RPBE. On average rev-vdW-DF2 put the 7 from the gas 0.56 eV (77%) too low, the 5 splittings on the surface 0.29 eV (31%) too low and the 3 recombinations 0.28 eV (22%) too high. In rev-vdW-DF2, 29 differences between them of over 0.2 eV (0.87 on average) were 58% off, and 86% had the right sign. So rev-vdW-DF2 missed our pass mark (0.2 eV and 25%, with differences under 50% off and 85% right in sign). RPBE met it. Trends between faces are barely tested. No measured case had a halogen, a precursor or a large ligand, or was on Mo or a silicide.", "A random 162 steps were searched again on PET-MAD alone, about three times as hard and from another seed. In rev-vdW-DF2 its top was over 0.1 eV lower (about 14% of a typical barrier) in 24, and that much higher in 11. Only 10 of the lower ones were converged saddles that lead to the products, and those were at most 0.5 eV lower.", "As a test of the program alone, VASP made r²SCAN+rVV10 single points on the same structures for 1099 steps of smaller fragments without spin. Its barriers differed from our DFT code's by a mean 0.004 eV (0.6% of their mean size), and by at most 0.03."], "outcome": "The top is a saddle that was converged on DFT's forces, with a negative curvature along its mode. DFT relaxations from its two sides gave the structures before and after it. Those could stop at 0.05 eV/Å, so either may be a shelf and no true minimum.", "top_above_the_reactants_eV": {"rev-vdW-DF2": 1.28, "r²SCAN+rVV10": 1.29, "optB88-vdW": 1.26, "RPBE": 1.29, "range": "0.03 eV, 2% of their mean size (0.03 eV without RPBE)"}, "reaction_energy_eV": {"rev-vdW-DF2": 0.05, "r²SCAN+rVV10": 0.06, "optB88-vdW": 0.06, "RPBE": 0.21, "range": "0.16 eV, of values near zero (0.01 eV without RPBE)", "signs": "agree"}, "rates": {"about": "By transition-state theory, at kT/h over the highest in free energy of the top and the two sides, with no tunnelling, diffusion or count of equivalent paths. Where two fragments meet, a constant is per site, and is to be multiplied by both coverages. The adsorbate's atoms vibrate harmonically on a rigid slab, with imaginary modes and those under 50 cm⁻¹ raised to that, which understates the entropy of what is loosely bound.", "°C": [200, 300, 400], "forward": {"rev-vdW-DF2_zero_point_change_to_the_top_eV": -0.08, "rev-vdW-DF2_prefactor_over_the_top_at_300_°C_per_s": "7.3e+12", "log10_rate_constant_per_s": {"rev-vdW-DF2": [0.1, 2.3, 4.0], "r²SCAN+rVV10": [-0.1, 2.2, 3.9], "optB88-vdW": [0.2, 2.5, 4.1], "RPBE": [0.0, 2.3, 3.9], "range": [0.3, 0.3, 0.2], "range_without_RPBE": [0.3, 0.3, 0.2]}}, "backward": {"rev-vdW-DF2_zero_point_change_to_the_top_eV": -0.01, "rev-vdW-DF2_prefactor_over_the_top_at_300_°C_per_s": "1.2e+13", "log10_rate_constant_per_s": {"rev-vdW-DF2": [0.1, 2.4, 4.0], "r²SCAN+rVV10": [0.0, 2.3, 4.0], "optB88-vdW": [0.4, 2.6, 4.2], "RPBE": [1.7, 3.7, 5.2], "range": [1.7, 1.4, 1.2], "range_without_RPBE": [0.4, 0.3, 0.2]}}}, "in_rev-vdW-DF2": {"apart": {"CH2C*": "C to 2 Si and 1 Ti; C to 1 Ti", "CH2*": "C to 2 Si and 1 Ti; H to 1 Ti", "C*": "C to 3 Si and 2 Ti"}, "along_the_path": {"before": {"eV_against_the_top_on_the_structures_mesh": -0.94, "parting_C1–C2_Å": 1.43, "bonded": "C to 2 Si and 1 Ti; C to 1 Ti"}, "top": {"eV_against_the_top_on_the_structures_mesh": 0.0, "parting_C1–C2_Å": 2.17, "bonded": "C to 2 Si and 1 Ti; C to 1 Si and 1 Ti"}, "after": {"eV_against_the_top_on_the_structures_mesh": -0.92, "parting_C1–C2_Å": 3.22, "bonded": "C to 2 Si and 2 Ti; C to 1 Si and 1 Ti"}}, "at_the_top": {"bonds_to_the_slab_Å": {"C1–Si(s)": [1.84, 1.85], "C1–Ti(s)": [2.04], "C2–Si(s)": [1.87], "C2–Ti(s)": [2.39]}, "own_bonds_Å": {"C2–H3": 1.1, "C2–H4": 1.1}, "bader_charge_e": -2.67, "bader_charges_e": {"C1": -1.85, "C2": -0.93, "H3": 0.06, "H4": 0.05}, "work_function_eV": {"clean": 4.68, "with_it": 4.61}, "d_band_centre_of_the_bonded_atoms_when_clean_eV": 1.13, "largest_move_of_a_slab_atom_Å": 0.49, "wavenumbers_cm-1": "394i 186 294 490 533 634 747 798 839 1321 2984 3066", "structure_Å": "C1 0.00 0.00 0.38; C2 -1.86 -0.76 1.19; H3 -1.20 -1.39 1.80; H4 -2.30 0.06 1.77; Ti(s) -1.47 -0.01 -1.04; Si(s) 0.57 -1.51 -0.51; Si(s) -0.02 1.85 0.28; Si(s) -2.98 -1.81 0.12"}}, "notes_on_the_results": {"doubts": ["C* moves an atom of the slab by 1.31 Å, so it doesn't simply lie on the face as that was cut."]}, "run_times": ["a search for a fragment's poses with the learned potential PET-MAD (76 atoms): 107 s on 16 vCPUs (AMD EPYC).", "a search for a step's saddles with the learned potential PET-MAD (76 atoms): 711 s on 16 vCPUs (AMD EPYC).", "rev-vdW-DF2 search for a saddle and its ends in our DFT code, with the learned potential PET-MAD choosing the steps (76 atoms): 403 s on 16 vCPUs (AMD EPYC).", "rev-vdW-DF2 relaxation of a slab in our DFT code (72 atoms): 25 s on 16 vCPUs (AMD EPYC).", "rev-vdW-DF2 single point on a slab in our DFT code, with a search for lower electronic states, 3 runs (72 to 76 atoms): 15 to 176 s each on 16 vCPUs (AMD EPYC).", "r²SCAN+rVV10 single point on a slab in our DFT code, with a search for lower electronic states, 2 runs (72 to 76 atoms): 68 to 111 s each on 16 vCPUs (AMD EPYC).", "optB88-vdW single point on a slab in our DFT code, with a search for lower electronic states, 2 runs (72 to 76 atoms): 23 to 53 s each on 16 vCPUs (AMD EPYC, Intel Xeon).", "RPBE single point on a slab in our DFT code, with a search for lower electronic states, 2 runs (72 to 76 atoms): 30 to 31 s each on 16 vCPUs (AMD EPYC).", "searches for saddles and their ends with a learned potential, and not DFT (76 atoms): 19 s on one shared H100.", "rev-vdW-DF2 force constants of an adsorbate by finite differences in our DFT code (76 atoms): 232 s on 16 vCPUs (AMD EPYC)."]}